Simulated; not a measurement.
{"material": "amorphous SiO₂/largely crystalline HfO₂ with an oxide layer of 75% Sm and 25% P", "family": "dipole layers between amorphous silica and largely crystalline hafnia", "design": {"dopant": "Sm", "codopant": "P", "share": 25}, "added_cations_1e14_per_cm2": {"P": 1.81, "Sm": 5.44}, "method": "Learned potentials made this structure. NEP89 quenched the two films, and PET-MAD relaxed them, and then, with every mass set to 25 u, melted the middle of the stack at 5000 K, held it at 3200 K for 4.5 ps, cooled it to 1400 K in 9 ps and then to 100 K, and relaxed it. r²SCAN in our DFT code at 500 eV (PAW, Γ point, dipole correction) then relaxed it for up to 12 steps, towards 0.12 eV/Å. Atoms tagged 0 stayed where the potentials put them, and those tagged 2 moved as one body. The undoped stacks' and crystalline oxides' values were calculated beforehand in our DFT code, with the same PAW files. A threshold shift is the vacuum step of a blank, which is the same stack with a layer of HfO₂, less this stack's. The learned potential is poor for open 4f shells, so it melted Y in place of Sm, and only the DFT relaxation tells the two apart. There Sm is trivalent, with its 4f electrons held in the core, so their levels are left out of the gap. In trials with P alone, no chain of bonds joined the silica to the hafnia in 3 of 16 cells. The shift of such a cell is that of two separate faces with the oxide between them, and not of a bonded gate stack.", "check_against_measurements": "This method missed its check: for six elements, differences between mean shifts were 0.32 V off, where 0.25 was allowed and predicting no change gives 0.44. That supports a large change's direction, and not its size. The other quantities are unchecked. No measured shift was compared for P. No measured shift was compared for Sm.", "limits": "There is no silicon channel, gate metal or fixed charge, and the layer was put at the interface by hand. The potentials have no explicit long-range electrostatics. PET-MAD's energies favour large dipoles more than r²SCAN's do, so it probably exaggerates differences between layers. The slab's free faces can set its gap. The melt's height is fixed by an assumed volume for each oxide, which the added thickness mostly repeats.", "note": "This is one small glass. Its step scatters from glass to glass by 0.6 to 1.2 V, depending on the layer, so only the mean of many is a prediction. A state's shares are as our DFT code divides it among the atoms, and another division would give other shares.", "caution": "Some of these results are doubtful; see the notes after them.", "zero_of_the_shifts": "The blank only adds HfO₂ to HfO₂, which should shift nothing, yet its vacuum step lies 0.26 ± 0.05 V from that of the stack with no layer, for an unknown cause. So the zero of these shifts is unsure by about that much, and those from the blank were mostly more negative than the measured ones.", "threshold_shift_of_all_cells_V": {"mean": -0.531, "standard_error": 0.08, "cells": 126, "mean_from_the_stack_with_no_layer": -0.278}, "r2SCAN": {"vacuum_step_hafnia_less_silica_eV": -1.497, "slab_gap_eV": 3.909, "highest_filled_state_shares": {"Si": 0.0, "O": 0.95, "Hf": 0.02, "Sm": 0.02, "P": 0.0}, "lowest_empty_state_shares": {"Si": 0.0, "O": 0.41, "Hf": 0.58, "Sm": 0.02, "P": 0.0}, "threshold_shift_V": 0.645, "largest_force_left_eV_per_angstrom": 0.26, "dopants": {"P": {"effective_coordination_number": 3.96, "oxygen_bond_angstrom": 1.534, "share_of_its_oxygens_on_Si": 0.38, "share_of_its_oxygens_on_Hf": 0.25}, "Sm": {"effective_coordination_number": 5.22, "oxygen_bond_angstrom": 2.312, "share_of_its_oxygens_on_Si": 0.21, "share_of_its_oxygens_on_Hf": 0.73}}, "Si_O_Si_bridges": 41, "oxygens_on_one_Si": 14, "O_O_bonds": 0}, "structure_from_the_learned_potentials": {"cell_angstrom": [10.5, 10.5, 30.0], "elements": "Si O Si O O O O O O Si O O O O Si Si O Si O Si O O O O Si O Si Si O O Si O O Si Si Si O O O Si O Si O O O Si Si Si Si O O O O O O O O O O O Si Si O O Si O O Si O O O O O O O Hf Hf O O Hf O O O Hf O O Hf O Hf O O Hf O Hf O O Hf Hf O O Hf O O Hf O O O O Hf Hf Hf O O O O O Hf O Hf O O O O O O O O Hf Hf O O O Hf Hf Hf O O O O O O Hf Hf O O Sm O O Sm Sm Sm O O O Sm P O Sm O O O O O O O P", "tags": "0001010000110101000111100111100111110110010100100001100100011101111000111121211111212121212121111122121121212222111221222221121112212212122212221111111111111111111111", "positions_angstrom": [[9.522, 5.212, 6.637], [1.116, 10.161, 7.848], [8.882, 2.516, 6.63], [0.972, 8.183, 13.689], [2.77, 6.05, 5.805], [3.419, 3.689, 16.286], [8.828, 3.955, 5.853], [6.67, 3.954, 9.203], [2.35, 8.626, 5.923], [1.227, 9.735, 6.258], [10.398, 6.352, 12.384], [7.978, 5.565, 12.44], [7.623, 1.512, 6.363], [4.597, 8.045, 10.474], [9.323, 7.994, 6.577], [3.342, 4.391, 9.388], [2.025, 3.406, 5.542], [4.542, 7.228, 9.088], [2.175, 1.933, 7.593], [0.572, 7.889, 15.279], [0.088, 1.257, 9.254], [2.518, 1.116, 10.083], [3.909, 4.992, 13.6], [5.944, 7.46, 8.269], [6.15, 8.318, 6.889], [1.654, 8.346, 16.38], [8.847, 6.876, 12.051], [9.925, 8.054, 9.72], [3.394, 2.215, 12.355], [8.635, 5.38, 8.005], [1.447, 2.0, 6.136], [8.397, 1.241, 10.735], [5.878, 1.886, 11.0], [7.243, 1.579, 11.81], [4.516, 2.928, 17.15], [2.338, 2.357, 11.198], [1.71, 0.561, 5.415], [4.27, 3.109, 9.507], [3.647, 9.502, 12.311], [3.375, 7.465, 6.373], [9.518, 6.581, 5.795], [8.592, 4.135, 12.037], [7.717, 8.217, 6.469], [4.193, 5.731, 9.691], [3.365, 7.484, 7.998], [2.111, 4.739, 6.518], [1.081, 7.441, 12.187], [8.258, 4.146, 8.98], [6.875, 0.624, 7.529], [3.033, 4.495, 7.814], [9.944, 7.774, 8.083], [6.844, 0.496, 12.918], [9.902, 3.754, 12.94], [5.924, 9.937, 6.982], [8.842, 2.826, 8.228], [9.544, 9.547, 10.136], [4.935, 7.755, 5.918], [0.576, 4.932, 7.017], [10.242, 9.147, 5.889], [0.808, 7.946, 10.63], [9.188, 0.478, 9.535], [5.758, 2.659, 9.589], [5.98, 1.523, 8.522], [8.836, 7.071, 10.418], [3.94, 7.998, 11.974], [8.945, 4.162, 10.45], [8.447, 8.187, 12.831], [1.67, 0.915, 8.745], [10.326, 1.927, 6.258], [8.086, 10.448, 8.375], [2.182, 3.845, 10.421], [2.63, 7.017, 12.072], [5.377, 8.085, 16.967], [1.788, 1.046, 20.798], [1.484, 4.816, 24.581], [3.317, 7.991, 17.368], [8.489, 6.261, 23.05], [9.453, 3.617, 16.644], [5.625, 9.104, 20.423], [9.521, 5.55, 17.112], [5.714, 4.069, 17.621], [4.715, 4.037, 20.398], [6.732, 2.426, 22.575], [6.476, 4.135, 19.479], [1.478, 2.373, 24.518], [8.59, 6.287, 21.003], [3.233, 3.668, 24.157], [1.298, 6.289, 20.969], [6.734, 3.675, 24.161], [8.43, 8.46, 19.634], [4.987, 10.067, 24.577], [8.875, 2.435, 18.111], [10.231, 7.668, 22.56], [3.295, 5.862, 19.97], [7.091, 2.24, 19.197], [0.705, 9.241, 20.071], [10.344, 0.534, 20.077], [6.631, 0.386, 20.133], [6.737, 10.395, 22.764], [8.49, 10.073, 24.575], [3.305, 2.554, 20.346], [3.237, 5.139, 22.765], [2.795, 7.733, 19.344], [6.77, 7.476, 20.469], [10.234, 10.394, 22.753], [6.742, 10.295, 18.309], [3.232, 2.418, 22.569], [8.566, 4.313, 18.996], [4.987, 1.01, 23.055], [10.237, 8.922, 24.143], [1.485, 1.007, 23.042], [10.226, 2.422, 22.563], [4.252, 10.132, 15.1], [3.953, 6.04, 18.026], [6.554, 6.121, 19.006], [8.485, 2.38, 24.527], [4.987, 6.258, 23.054], [3.535, 6.703, 15.3], [3.239, 8.921, 24.147], [6.747, 7.674, 22.568], [3.241, 7.667, 22.565], [3.239, 10.391, 22.757], [4.981, 4.819, 24.585], [9.513, 0.444, 18.214], [4.943, 6.511, 20.98], [1.487, 7.625, 24.513], [4.807, 1.05, 20.863], [10.198, 7.566, 20.337], [5.877, 6.192, 17.018], [8.497, 7.63, 24.525], [6.736, 5.146, 22.772], [10.341, 2.49, 19.443], [8.485, 1.014, 23.049], [1.486, 6.253, 23.046], [5.379, 10.304, 16.63], [4.98, 2.376, 24.531], [2.096, 4.113, 19.999], [4.992, 7.626, 24.523], [8.486, 4.824, 24.582], [10.236, 5.14, 22.761], [3.784, 9.82, 18.105], [6.742, 8.923, 24.153], [10.233, 3.67, 24.153], [1.488, 10.067, 24.568], [5.392, 1.802, 16.427], [3.339, 9.578, 20.293], [1.185, 2.837, 14.304], [9.769, 1.284, 13.66], [8.375, 9.09, 17.38], [4.524, 0.621, 13.251], [8.532, 9.921, 14.012], [10.4, 6.259, 18.766], [0.356, 6.227, 15.643], [5.861, 5.878, 14.993], [2.204, 4.656, 14.938], [4.564, 6.21, 14.226], [4.926, 7.28, 13.134], [10.41, 4.455, 20.407], [9.712, 8.72, 15.597], [3.834, 2.285, 18.482], [7.234, 9.972, 15.761], [7.542, 3.015, 12.48], [0.849, 2.07, 11.894], [8.518, 0.642, 20.933], [7.934, 6.641, 16.856], [0.179, 2.423, 13.257]]}, "structure_after_r2SCAN": {"cell_angstrom": [10.5, 10.5, 30.0], "elements": "Si O Si O O O O O O Si O O O O Si Si O Si O Si O O O O Si O Si Si O O Si O O Si Si Si O O O Si O Si O O O Si Si Si Si O O O O O O O O O O O Si Si O O Si O O Si O O O O O O O Hf Hf O O Hf O O O Hf O O Hf O Hf O O Hf O Hf O O Hf Hf O O Hf O O Hf O O O O Hf Hf Hf O O O O O Hf O Hf O O O O O O O O Hf Hf O O O Hf Hf Hf O O O O O O Hf Hf O O Sm O O Sm Sm Sm O O O Sm P O Sm O O O O O O O P", "tags": "0001010000110101000111100111100111110110010100100001100100011101111000111121211111212121212121111122121121212222111221222221121112212212122212221111111111111111111111", "positions_angstrom": [[9.522, 5.212, 6.637], [1.116, 10.161, 7.848], [8.882, 2.516, 6.63], [1.18, 8.658, 13.364], [2.77, 6.05, 5.805], [3.777, 4.264, 16.129], [8.828, 3.955, 5.853], [6.67, 3.954, 9.203], [2.35, 8.626, 5.923], [1.227, 9.735, 6.258], [10.719, 6.49, 12.416], [8.269, 5.551, 12.503], [7.623, 1.512, 6.363], [4.56, 8.23, 10.334], [9.323, 7.994, 6.577], [3.351, 4.417, 9.38], [2.025, 3.406, 5.542], [4.542, 7.228, 9.088], [2.175, 1.933, 7.593], [1.061, 8.396, 15.009], [0.103, 1.246, 9.267], [2.578, 1.104, 10.041], [4.484, 5.271, 13.48], [5.944, 7.46, 8.269], [6.15, 8.318, 6.889], [2.214, 8.908, 15.996], [9.119, 6.862, 12.098], [10.037, 8.049, 9.699], [3.556, 2.351, 12.235], [8.635, 5.38, 8.005], [1.447, 2.0, 6.136], [8.454, 1.218, 10.733], [5.96, 2.043, 11.017], [7.311, 1.645, 11.777], [5.017, 3.487, 16.746], [2.454, 2.371, 11.123], [1.71, 0.561, 5.415], [4.267, 3.121, 9.477], [3.808, 9.683, 12.349], [3.375, 7.465, 6.373], [9.518, 6.581, 5.795], [8.791, 4.118, 12.031], [7.717, 8.217, 6.469], [4.202, 5.756, 9.725], [3.365, 7.484, 7.998], [2.111, 4.739, 6.518], [1.303, 7.642, 12.062], [8.258, 4.146, 8.98], [6.875, 0.624, 7.529], [3.033, 4.495, 7.814], [9.944, 7.774, 8.083], [6.906, 0.529, 12.835], [10.195, 3.843, 12.811], [5.924, 9.937, 6.982], [8.842, 2.826, 8.228], [9.567, 9.515, 10.14], [4.935, 7.755, 5.918], [0.576, 4.932, 7.017], [10.242, 9.147, 5.889], [1.0, 8.021, 10.489], [9.209, 0.444, 9.521], [5.757, 2.681, 9.565], [5.98, 1.523, 8.522], [9.08, 6.996, 10.458], [4.124, 8.212, 11.896], [8.982, 4.137, 10.424], [8.651, 8.16, 12.832], [1.67, 0.915, 8.745], [10.326, 1.927, 6.258], [8.086, 10.448, 8.375], [2.184, 3.866, 10.39], [2.851, 7.172, 12.1], [6.175, 8.678, 16.842], [2.496, 1.758, 20.52], [2.224, 5.569, 24.279], [3.982, 8.676, 16.865], [9.229, 7.014, 22.749], [10.302, 4.18, 16.297], [6.402, 9.74, 20.149], [10.134, 6.089, 16.879], [6.323, 4.537, 17.151], [5.435, 4.698, 20.038], [7.472, 3.178, 22.273], [7.106, 4.648, 19.0], [2.217, 3.125, 24.216], [9.32, 6.94, 20.703], [3.972, 4.421, 23.855], [2.019, 6.975, 20.668], [7.474, 4.428, 23.86], [9.102, 9.144, 19.442], [5.727, 10.819, 24.276], [9.658, 3.002, 17.741], [10.97, 8.421, 22.258], [3.995, 6.513, 19.569], [7.89, 2.825, 18.882], [1.432, 9.901, 19.839], [11.063, 1.182, 19.788], [7.367, 1.022, 19.913], [7.477, 11.148, 22.462], [9.23, 10.826, 24.274], [4.035, 3.196, 20.025], [3.977, 5.892, 22.464], [3.389, 8.308, 18.886], [7.464, 8.053, 20.166], [10.973, 11.147, 22.452], [7.322, 11.007, 18.054], [3.972, 3.171, 22.268], [9.254, 4.919, 18.54], [5.727, 1.762, 22.754], [10.977, 9.675, 23.842], [2.224, 1.759, 22.741], [10.965, 3.175, 22.262], [4.614, 10.092, 15.308], [4.665, 6.637, 17.669], [7.243, 6.646, 18.721], [9.225, 3.133, 24.225], [5.727, 7.01, 22.752], [4.105, 7.166, 15.032], [3.978, 9.673, 23.846], [7.487, 8.426, 22.267], [3.98, 8.419, 22.263], [3.979, 11.144, 22.455], [5.721, 5.571, 24.284], [10.193, 1.012, 17.955], [5.586, 7.232, 20.656], [2.226, 8.378, 24.211], [5.586, 1.762, 20.592], [10.926, 8.222, 20.021], [6.523, 6.784, 16.713], [9.236, 8.382, 24.224], [7.476, 5.898, 22.47], [11.09, 3.103, 19.084], [9.224, 1.766, 22.747], [2.226, 7.005, 22.745], [5.962, 10.936, 16.518], [5.72, 3.128, 24.229], [2.828, 4.756, 19.665], [5.732, 8.379, 24.222], [9.226, 5.576, 24.28], [10.975, 5.892, 22.46], [4.456, 10.419, 17.899], [7.482, 9.676, 23.852], [10.972, 4.422, 23.851], [2.228, 10.819, 24.266], [5.607, 2.308, 15.789], [4.022, 10.081, 20.063], [1.612, 3.064, 14.123], [10.108, 1.531, 13.844], [8.914, 9.611, 17.152], [4.658, 0.834, 13.408], [8.879, 10.115, 13.713], [11.046, 6.939, 18.45], [0.921, 6.759, 15.362], [6.436, 6.354, 14.715], [2.539, 5.066, 14.594], [5.095, 6.554, 14.007], [5.336, 7.533, 12.803], [11.087, 5.078, 20.15], [10.214, 9.192, 15.388], [4.616, 2.819, 18.183], [7.707, 10.531, 15.527], [7.784, 2.984, 12.541], [1.021, 2.009, 11.881], [9.264, 1.357, 20.663], [8.559, 7.139, 16.537], [0.502, 2.568, 13.238]]}, "notes_on_the_results": {"known_limit": "Where our DFT code holds a lanthanide's 4f shell in the core, it uses pslibrary's PAW files with an added f projector. That projector was set by agreement with VASP, so a repeat in VASP isn't wholly independent. "}, "run_times": ["melt and quench of 2 cells with the learned potential PET-MAD, 64 runs (166 atoms): 2,978 to 6,451 s each on 4 vCPUs (AMD EPYC, Intel Xeon).", "r²SCAN relaxation in our DFT code, 128 runs (166 atoms): 169 to 1,270 s each on 16 vCPUs (AMD EPYC, Intel Xeon).", "HSE06 single point in our DFT code, 3 runs (166 atoms): 434 to 578 s each on 16 vCPUs (AMD EPYC)."]}